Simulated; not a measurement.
{"formula": "Na2CeVF8", "space_group": "P2/m", "property": "band gap", "method": {"name": "HSE06, without phonons or spin–orbit coupling", "program": "dft", "known_error": "In our tests on 44 magnetic insulators of 3d metals, HSE06 missed the measured gap, mostly an edge of absorption, by 0.7 eV on average, and was usually too wide."}, "notes": ["The least direct gap is taken within one spin.", "Excitations within a partly filled d shell can absorb light far below this gap.", "Coordinates of k are in the reciprocal axes of the conventional cell.", "The remaining notes are on the crystal's structure and ground state.", "r²SCAN+U can choose the wrong magnetic order, or give one to a crystal that really has none."], "caution": "The crystal's structure or ground state is in some doubt; see the notes after the results.", "structure": {"cell": {"a": 4.198, "b": 7.168, "c": 5.367, "beta": 92.67}, "sites": [["Na", "2i", 0, 0.2706, 0], ["Ce", "1g", 0.5, 0, 0.5], ["V", "1h", 0.5, 0.5, 0.5], ["F", "2m", 0.0346, 0, 0.253], ["F", "2n", 0.1296, 0.5, 0.2819], ["F", "4o", 0.3973, 0.2823, 0.7186]], "relaxed_in": "r²SCAN+U (U = 1 eV on Ce and 1 eV on V)", "starting_structure": "a calculated one from the Alexandria database"}, "values": {"band_gap_eV": 2.85, "gap_type": "indirect, but nearly direct", "valence_top_at": "zone-boundary point k = (0, 0.5, 0)", "conduction_bottom_at": "zone-boundary point k = (0.5, 0, 0)", "least_direct_gap_eV": 2.87, "least_direct_gap_at": "zone-boundary point k = (0.5, 0, 0)", "sizes_of_the_largest_moments_within_atomic_spheres_μB": {"V": 1.53, "Ce": 0.94}}, "ground_state": {"method": "r²SCAN+U", "program": "dft", "energy_above_hull_meV_per_atom": 81, "band_gap_eV": 0.77, "magnetic_order": "ferromagnetic", "kind_of_order_is_decided_in_this_method": false}, "notes_on_the_results": {"notes": ["Both edges belong to the majority spin.", "The remaining notes are on the crystal's structure and ground state.", "The magnetic order is undecided, since the lowest states are too close to rank with confidence."]}, "run_times": {"this_property": ["HSE06 single point with band energies (12 atoms, 48 k-points, bands at 4 k-points, spin-polarised): 9.0 min on 16 vCPUs (Intel Xeon)."]}}